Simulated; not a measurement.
{"material": "amorphous Ga₀.₉Mg₀.₁O₁.₄₅ on 4H-SiC", "family": "amorphous insulators on GaN and silicon carbide", "design": {"channel": "4H-SiC", "host": "Ga", "guest": "Mg", "share": 0.1, "nitrogen": 0}, "what": "one periodic stack of amorphous Ga₀.₉Mg₀.₁O₁.₄₅ and 4H-SiC(0001), with two interfaces", "formula": "Ga42Mg5C120H24O80Si120", "method": "Quenched from the melt with the learned potential PET-MAD, and partly relaxed in r²SCAN with the channel's inner planes held. The barriers use this stack's line-up, HSE06 edges for the channel, and dielectric-dependent PBE0 edges for the vibrating glass. The channel is two mirrored halves, whose backs are capped with hydrogen and face each other across a gap.", "check_against_measurements": {"summary": "Barriers for holes were compared with 18 photoemission values from three groups, mostly of simple oxides on GaN. A change of insulator within one group's values was 0.63 eV off, against 1.03 eV for predicting no change, but among the metal oxides alone it was hardly better than predicting no change. Barriers for electrons failed the same check (1.6 eV off, no better than no change), and oxynitrides, the interface's own dipole and the other properties are unchecked.", "properties": {"barrier for holes": {"bar": "missed, with an error in a change of 0.63 eV, where 0.5 was allowed and predicting no change gives 1.03", "least_change_taken_as_resolved": "0.65 eV"}}, "failed": {"barrier for electrons": "an error in a change of 1.63 eV, against a bar of 0.50 and 1.60 for predicting no change"}}, "known_limit": "Against 12 measured cases on GaN and SiC, ten of this method's conduction edges were within about 0.8 eV, as often high as low. MgO's was about 3 eV too low, and that of an oxide of Al and Ti 1.5 eV too high. So a change in the barrier for electrons between insulators was no better than predicting none.", "caveats": ["By our own rule, a cell is partly crystallised if its cations' strongest Bragg peak is over half a perfect crystal's. Glassy ones have 0.15 to 0.4 of it, and some lie between.", "The hybrid's gaps of these glasses can miss those of real films by about 2 eV either way. Silica's is 9.9 eV against a measured 8.9 (Afanas'ev and Stesmans, 2000), and MgO's barriers on GaN are 2.3 eV for holes and 0.1 for electrons, against a measured 1.2 and 2.8 (Supardan and colleagues, 2019)."], "quench_ps": 13.8, "partly_crystallised": false, "strongest_bragg_peak_of_the_cations": 0.297, "barriers_ev": {"electrons": -0.815, "holes": 2.501}, "r2scan_gap_at_one_k_point_ev": 2.13, "largest_force_left_ev_angstrom": 0.079, "structure_from_learned_potential": {"lattice_angstrom": [[9.228, 5.328, 0.0], [-9.228, 5.328, 0.0], [0.0, 0.0, 45.445]], "sites_fractional": [["Si", 0.0006, 0.5017, 0.6025], ["Si", 0.1648, 0.8333, 0.6038], ["Si", 0.0005, 0.0012, 0.6041], ["Si", 0.1611, 0.331, 0.6037], ["Si", 0.3337, 0.6683, 0.6027], ["Si", 0.3304, 0.1704, 0.6033], ["Si", 0.4979, 0.4988, 0.6019], ["Si", 0.6631, 0.8343, 0.6028], ["Si", 0.5, 0.002, 0.603], ["Si", 0.6635, 0.3338, 0.6021], ["Si", 0.8298, 0.6687, 0.6033], ["Si", 0.8317, 0.1696, 0.6035], ["C", 0.1667, 0.6679, 0.5891], ["C", 0.3316, 0.002, 0.5903], ["C", 0.1647, 0.1676, 0.589], ["C", 0.3304, 0.499, 0.5898], ["C", 0.4983, 0.8349, 0.5888], ["C", 0.4979, 0.3333, 0.5884], ["C", 0.6644, 0.6679, 0.5889], ["C", 0.8321, 0.0014, 0.5903], ["C", 0.6656, 0.1682, 0.5889], ["C", 0.8324, 0.5019, 0.5898], ["C", 0.9981, 0.8332, 0.5898], ["C", 0.998, 0.3343, 0.589], ["Si", 0.1667, 0.667, 0.5477], ["Si", 0.3328, 0.0003, 0.5482], ["Si", 0.1663, 0.1668, 0.5478], ["Si", 0.3325, 0.4995, 0.5479], ["Si", 0.4997, 0.8336, 0.5475], ["Si", 0.4993, 0.333, 0.5473], ["Si", 0.6665, 0.6671, 0.5475], ["Si", 0.8333, 0.0004, 0.5482], ["Si", 0.6666, 0.1668, 0.5476], ["Si", 0.8333, 0.5005, 0.5478], ["Si", 0.9997, 0.8333, 0.5481], ["Si", 0.9996, 0.3333, 0.5477], ["C", 0.1667, 0.5, 0.5339], ["C", 0.3333, 0.8333, 0.5339], ["C", 0.1667, 1.0, 0.5339], ["C", 0.3333, 0.3333, 0.5339], ["C", 0.5, 0.6667, 0.5339], ["C", 0.5, 0.1667, 0.5339], ["C", 0.6667, 0.5, 0.5339], ["C", 0.8333, 0.8333, 0.5339], ["C", 0.6667, 1.0, 0.5339], ["C", 0.8333, 0.3333, 0.5339], ["C", 0.0, 0.6667, 0.5339], ["C", 0.0, 0.1667, 0.5339], ["Si", 0.1667, 0.5, 0.4922], ["Si", 0.3333, 0.8333, 0.4922], ["Si", 0.1667, 1.0, 0.4922], ["Si", 0.3333, 0.3333, 0.4922], ["Si", 0.5, 0.6667, 0.4922], ["Si", 0.5, 0.1667, 0.4922], ["Si", 0.6667, 0.5, 0.4922], ["Si", 0.8333, 0.8333, 0.4922], ["Si", 0.6667, 1.0, 0.4922], ["Si", 0.8333, 0.3333, 0.4922], ["Si", 0.0, 0.6667, 0.4922], ["Si", 0.0, 0.1667, 0.4922], ["C", 0.1667, 0.6667, 0.4783], ["C", 0.3333, 0.0, 0.4783], ["C", 0.1667, 0.1667, 0.4783], ["C", 0.3333, 0.5, 0.4783], ["C", 0.5, 0.8333, 0.4783], ["C", 0.5, 0.3333, 0.4783], ["C", 0.6667, 0.6667, 0.4783], ["C", 0.8333, 0.0, 0.4783], ["C", 0.6667, 0.1667, 0.4783], ["C", 0.8333, 0.5, 0.4783], ["C", 0.0, 0.8333, 0.4783], ["C", 0.0, 0.3333, 0.4783], ["Si", 0.1667, 0.6667, 0.4368], ["Si", 0.3333, 0.0, 0.4368], ["Si", 0.1667, 0.1667, 0.4368], ["Si", 0.3333, 0.5, 0.4368], ["Si", 0.5, 0.8333, 0.4368], ["Si", 0.5, 0.3333, 0.4368], ["Si", 0.6667, 0.6667, 0.4368], ["Si", 0.8333, 0.0, 0.4368], ["Si", 0.6667, 0.1667, 0.4368], ["Si", 0.8333, 0.5, 0.4368], ["Si", 0.0, 0.8333, 0.4368], ["Si", 0.0, 0.3333, 0.4368], ["C", 1.0, 0.5, 0.4231], ["C", 0.1667, 0.8333, 0.4231], ["C", 0.0, 0.0, 0.4231], ["C", 0.1667, 0.3333, 0.4231], ["C", 0.3333, 0.6667, 0.4231], ["C", 0.3333, 0.1667, 0.4231], ["C", 0.5, 0.5, 0.4231], ["C", 0.6667, 0.8333, 0.4231], ["C", 0.5, 1.0, 0.4231], ["C", 0.6667, 0.3333, 0.4231], ["C", 0.8333, 0.6667, 0.4231], ["C", 0.8333, 0.1667, 0.4231], ["Si", 1.0, 0.5, 0.3814], ["Si", 0.1667, 0.8333, 0.3814], ["Si", 0.0, 0.0, 0.3814], ["Si", 0.1667, 0.3333, 0.3814], ["Si", 0.3333, 0.6667, 0.3814], ["Si", 0.3333, 0.1667, 0.3814], ["Si", 0.5, 0.5, 0.3814], ["Si", 0.6667, 0.8333, 0.3814], ["Si", 0.5, 1.0, 0.3814], ["Si", 0.6667, 0.3333, 0.3814], ["Si", 0.8333, 0.6667, 0.3814], ["Si", 0.8333, 0.1667, 0.3814], ["C", 0.1667, 0.6667, 0.3675], ["C", 0.3333, 0.0, 0.3675], ["C", 0.1667, 0.1667, 0.3675], ["C", 0.3333, 0.5, 0.3675], ["C", 0.5, 0.8333, 0.3675], ["C", 0.5, 0.3333, 0.3675], ["C", 0.6667, 0.6667, 0.3675], ["C", 0.8333, 0.0, 0.3675], ["C", 0.6667, 0.1667, 0.3675], ["C", 0.8333, 0.5, 0.3675], ["C", 0.0, 0.8333, 0.3675], ["C", 0.0, 0.3333, 0.3675], ["H", 0.1667, 0.6667, 0.344], ["H", 0.3333, 0.0, 0.344], ["H", 0.1667, 0.1667, 0.344], ["H", 0.3333, 0.5, 0.344], ["H", 0.5, 0.8333, 0.344], ["H", 0.5, 0.3333, 0.344], ["H", 0.6667, 0.6667, 0.344], ["H", 0.8333, 0.0, 0.344], ["H", 0.6667, 0.1667, 0.344], ["H", 0.8333, 0.5, 0.344], ["H", 0.0, 0.8333, 0.344], ["H", 0.0, 0.3333, 0.344], ["Si", 0.0007, 0.501, 0.9993], ["Si", 0.1653, 0.8323, 0.0003], ["Si", 0.0006, 0.0048, 0.9992], ["Si", 0.1701, 0.3357, 0.999], ["Si", 0.336, 0.6695, 0.0], ["Si", 0.3339, 0.1666, 0.0005], ["Si", 0.503, 0.5031, 0.0001], ["Si", 0.6668, 0.8358, 0.0], ["Si", 0.497, 0.997, 0.9992], ["Si", 0.667, 0.3347, 0.0], ["Si", 0.8315, 0.6662, 0.9985], ["Si", 0.8334, 0.1703, 0.001], ["C", 0.1668, 0.6661, 0.0135], ["C", 0.3319, 0.9983, 0.014], ["C", 0.1676, 0.1686, 0.0137], ["C", 0.3359, 0.5024, 0.0136], ["C", 0.5001, 0.8341, 0.0142], ["C", 0.5017, 0.3357, 0.0136], ["C", 0.6683, 0.6687, 0.0135], ["C", 0.8334, 0.0033, 0.0142], ["C", 0.6643, 0.1666, 0.0132], ["C", 0.8342, 0.5014, 0.0135], ["C", 0.9984, 0.834, 0.0124], ["C", 0.0018, 0.3355, 0.0133], ["Si", 0.1666, 0.6663, 0.0552], ["Si", 0.3329, 0.9993, 0.0553], ["Si", 0.1665, 0.167, 0.0551], ["Si", 0.3339, 0.5005, 0.0552], ["Si", 0.4999, 0.8334, 0.0554], ["Si", 0.5005, 0.334, 0.0553], ["Si", 0.6671, 0.667, 0.0552], ["Si", 0.8334, 0.0007, 0.0554], ["Si", 0.6659, 0.1664, 0.0552], ["Si", 0.8336, 0.5004, 0.0551], ["Si", 0.9995, 0.8334, 0.0548], ["Si", 0.0005, 0.3338, 0.0551], ["C", 0.1667, 0.5, 0.0691], ["C", 0.3333, 0.8333, 0.0691], ["C", 0.1667, 1.0, 0.0691], ["C", 0.3333, 0.3333, 0.0691], ["C", 0.5, 0.6667, 0.0691], ["C", 0.5, 0.1667, 0.0691], ["C", 0.6667, 0.5, 0.0691], ["C", 0.8333, 0.8333, 0.0691], ["C", 0.6667, 1.0, 0.0691], ["C", 0.8333, 0.3333, 0.0691], ["C", 0.0, 0.6667, 0.0691], ["C", 0.0, 0.1667, 0.0691], ["Si", 0.1667, 0.5, 0.1108], ["Si", 0.3333, 0.8333, 0.1108], ["Si", 0.1667, 1.0, 0.1108], ["Si", 0.3333, 0.3333, 0.1108], ["Si", 0.5, 0.6667, 0.1108], ["Si", 0.5, 0.1667, 0.1108], ["Si", 0.6667, 0.5, 0.1108], ["Si", 0.8333, 0.8333, 0.1108], ["Si", 0.6667, 1.0, 0.1108], ["Si", 0.8333, 0.3333, 0.1108], ["Si", 0.0, 0.6667, 0.1108], ["Si", 0.0, 0.1667, 0.1108], ["C", 0.1667, 0.6667, 0.1247], ["C", 0.3333, 0.0, 0.1247], ["C", 0.1667, 0.1667, 0.1247], ["C", 0.3333, 0.5, 0.1247], ["C", 0.5, 0.8333, 0.1247], ["C", 0.5, 0.3333, 0.1247], ["C", 0.6667, 0.6667, 0.1247], ["C", 0.8333, 0.0, 0.1247], ["C", 0.6667, 0.1667, 0.1247], ["C", 0.8333, 0.5, 0.1247], ["C", 0.0, 0.8333, 0.1247], ["C", 0.0, 0.3333, 0.1247], ["Si", 0.1667, 0.6667, 0.1662], ["Si", 0.3333, 0.0, 0.1662], ["Si", 0.1667, 0.1667, 0.1662], ["Si", 0.3333, 0.5, 0.1662], ["Si", 0.5, 0.8333, 0.1662], ["Si", 0.5, 0.3333, 0.1662], ["Si", 0.6667, 0.6667, 0.1662], ["Si", 0.8333, 0.0, 0.1662], ["Si", 0.6667, 0.1667, 0.1662], ["Si", 0.8333, 0.5, 0.1662], ["Si", 0.0, 0.8333, 0.1662], ["Si", 0.0, 0.3333, 0.1662], ["C", 1.0, 0.5, 0.1799], ["C", 0.1667, 0.8333, 0.1799], ["C", 0.0, 0.0, 0.1799], ["C", 0.1667, 0.3333, 0.1799], ["C", 0.3333, 0.6667, 0.1799], ["C", 0.3333, 0.1667, 0.1799], ["C", 0.5, 0.5, 0.1799], ["C", 0.6667, 0.8333, 0.1799], ["C", 0.5, 1.0, 0.1799], ["C", 0.6667, 0.3333, 0.1799], ["C", 0.8333, 0.6667, 0.1799], ["C", 0.8333, 0.1667, 0.1799], ["Si", 1.0, 0.5, 0.2216], ["Si", 0.1667, 0.8333, 0.2216], ["Si", 0.0, 0.0, 0.2216], ["Si", 0.1667, 0.3333, 0.2216], ["Si", 0.3333, 0.6667, 0.2216], ["Si", 0.3333, 0.1667, 0.2216], ["Si", 0.5, 0.5, 0.2216], ["Si", 0.6667, 0.8333, 0.2216], ["Si", 0.5, 1.0, 0.2216], ["Si", 0.6667, 0.3333, 0.2216], ["Si", 0.8333, 0.6667, 0.2216], ["Si", 0.8333, 0.1667, 0.2216], ["C", 0.1667, 0.6667, 0.2355], ["C", 0.3333, 0.0, 0.2355], ["C", 0.1667, 0.1667, 0.2355], ["C", 0.3333, 0.5, 0.2355], ["C", 0.5, 0.8333, 0.2355], ["C", 0.5, 0.3333, 0.2355], ["C", 0.6667, 0.6667, 0.2355], ["C", 0.8333, 0.0, 0.2355], ["C", 0.6667, 0.1667, 0.2355], ["C", 0.8333, 0.5, 0.2355], ["C", 0.0, 0.8333, 0.2355], ["C", 0.0, 0.3333, 0.2355], ["H", 0.1667, 0.6667, 0.259], ["H", 0.3333, 0.0, 0.259], ["H", 0.1667, 0.1667, 0.259], ["H", 0.3333, 0.5, 0.259], ["H", 0.5, 0.8333, 0.259], ["H", 0.5, 0.3333, 0.259], ["H", 0.6667, 0.6667, 0.259], ["H", 0.8333, 0.0, 0.259], ["H", 0.6667, 0.1667, 0.259], ["H", 0.8333, 0.5, 0.259], ["H", 0.0, 0.8333, 0.259], ["H", 0.0, 0.3333, 0.259], ["O", 0.1625, 0.817, 0.6394], ["O", 0.6209, 0.0003, 0.6876], ["O", 0.7091, 0.6965, 0.8327], ["O", 0.2494, 0.1871, 0.9092], ["O", 0.8793, 0.1139, 0.775], ["Mg", 0.3493, 0.6848, 0.887], ["Ga", 0.4134, 0.2017, 0.9303], ["Ga", 0.3395, 0.5091, 0.9469], ["O", 0.1379, 0.6637, 0.7494], ["O", 0.5328, 0.2177, 0.6887], ["O", 0.1674, 0.3601, 0.7969], ["O", 0.5628, 0.1546, 0.8577], ["Ga", 0.2863, 0.8575, 0.7506], ["Ga", 0.854, 0.4387, 0.8815], ["O", 0.1201, 0.484, 0.6906], ["Mg", 0.2064, 0.0038, 0.8149], ["O", 0.0657, 0.0702, 0.8125], ["Ga", 0.4676, 0.6949, 0.7575], ["O", 0.5115, 0.3421, 0.7385], ["O", 0.0271, 0.6728, 0.6883], ["O", 0.1847, 0.3529, 0.9635], ["O", 0.2421, 0.9717, 0.8618], ["O", 0.1894, 0.0395, 0.6902], ["Ga", 0.8543, 0.6512, 0.8342], ["O", 0.3633, 0.5246, 0.7359], ["O", 0.9442, 0.6498, 0.8704], ["O", 0.1797, 0.295, 0.857], ["O", 0.3346, 0.161, 0.9657], ["O", 0.7843, 0.2507, 0.9043], ["O", 0.5424, 0.3716, 0.9141], ["Ga", 0.3396, 0.1734, 0.7166], ["Ga", 0.5841, 0.6035, 0.864], ["Ga", 0.175, 0.6357, 0.6632], ["Ga", 0.1806, 0.8718, 0.6792], ["O", 0.9782, 0.4133, 0.8583], ["Ga", 0.4115, 0.3058, 0.7746], ["O", 0.3049, 0.7756, 0.8516], ["O", 0.8254, 0.6547, 0.9619], ["Ga", 0.6756, 0.3397, 0.7184], ["O", 0.8186, 0.3336, 0.6835], ["O", 0.0307, 0.5392, 0.7999], ["Ga", 0.4912, 0.334, 0.6623], ["O", 0.8317, 0.1763, 0.9637], ["Ga", 0.8265, 0.3349, 0.9425], ["Mg", 0.8444, 0.5227, 0.6644], ["O", 0.0386, 0.2023, 0.6904], ["Ga", 0.8491, 0.2711, 0.7591], ["O", 0.5799, 0.912, 0.8078], ["Ga", 0.6516, 0.6615, 0.6591], ["O", 0.8286, 0.0936, 0.8479], ["O", 0.0471, 0.7877, 0.8233], ["Ga", 0.8586, 0.8425, 0.8982], ["Ga", 0.1296, 0.7624, 0.8571], ["O", 0.1413, 0.3172, 0.6395], ["Ga", 0.7535, 0.0702, 0.8087], ["O", 0.7737, 0.2542, 0.7987], ["Ga", 0.0188, 0.1216, 0.8483], ["Mg", 0.1815, 0.3598, 0.7168], ["O", 0.3418, 0.6543, 0.7902], ["Ga", 0.0305, 0.7034, 0.7844], ["O", 0.6479, 0.7225, 0.7589], ["O", 0.2305, 0.208, 0.753], ["O", 0.5062, 0.4944, 0.6381], ["O", 0.4871, 0.9855, 0.9635], ["Ga", 0.3118, 0.3474, 0.8867], ["O", 0.4565, 0.8527, 0.7456], ["O", 0.3381, 0.6747, 0.639], ["Ga", 0.021, 0.5396, 0.719], ["Ga", 0.5441, 0.0141, 0.722], ["O", 0.0127, 0.0033, 0.6393], ["Ga", 0.4228, 0.9941, 0.8754], ["O", 0.6485, 0.509, 0.6875], ["O", 0.5348, 0.9147, 0.8876], ["O", 0.4867, 0.4716, 0.797], ["O", 0.6545, 0.3315, 0.6385], ["O", 0.8274, 0.1831, 0.6396], ["Ga", 0.0766, 0.1777, 0.7801], ["O", 0.4663, 0.401, 0.858], ["O", 0.9904, 0.0153, 0.9638], ["Ga", 0.8912, 0.398, 0.8238], ["O", 0.044, 0.3804, 0.746], ["Ga", 0.7262, 0.0712, 0.8851], ["O", 0.3571, 0.0164, 0.9142], ["O", 0.5073, 0.5108, 0.9631], ["O", 0.2081, 0.7203, 0.9131], ["O", 0.3715, 0.0232, 0.7283], ["O", 0.0062, 0.5053, 0.639], ["Ga", 0.4963, 0.5166, 0.7107], ["Ga", 0.3323, 0.8598, 0.941], ["Ga", 0.1383, 0.1514, 0.6638], ["O", 0.0141, 0.8386, 0.9171], ["O", 0.187, 0.8913, 0.7783], ["O", 0.6735, 0.3396, 0.9634], ["O", 0.9922, 0.4975, 0.9627], ["Ga", 0.0236, 0.6792, 0.9351], ["O", 0.3498, 0.3318, 0.6925], ["Ga", 0.8278, 0.0068, 0.9489], ["O", 0.3413, 0.6722, 0.9633], ["Ga", 0.158, 0.9984, 0.8967], ["Mg", 0.3227, 0.4288, 0.8263], ["O", 0.7417, 0.4356, 0.8419], ["Ga", 0.1575, 0.5064, 0.7773], ["Ga", 0.6588, 0.1663, 0.6635], ["O", 0.6463, 0.8185, 0.6389], ["O", 0.4301, 0.6253, 0.8505], ["O", 0.6776, 0.182, 0.7387], ["Ga", 0.4943, 0.828, 0.6666], ["O", 0.1634, 0.8167, 0.9639], ["O", 0.5152, 0.005, 0.6388], ["Ga", 0.6656, 0.6337, 0.7905], ["O", 0.3298, 0.1903, 0.6395], ["O", 0.5393, 0.6864, 0.6873], ["Ga", 0.9788, 0.3088, 0.6679], ["O", 0.8457, 0.4569, 0.7387], ["Ga", 0.4295, 0.762, 0.8243], ["Ga", 0.5375, 0.2887, 0.8381], ["O", 0.3482, 0.5151, 0.9068], ["O", 0.4022, 0.1939, 0.8076], ["O", 0.812, 0.6619, 0.6397], ["O", 0.6927, 0.6651, 0.8982], ["O", 0.9978, 0.9713, 0.872], ["O", 0.6737, 0.8466, 0.9645], ["O", 0.853, 0.5094, 0.9194], ["Ga", 0.6744, 0.5165, 0.9373], ["O", 0.3142, 0.8037, 0.685], ["O", 0.8312, 0.6207, 0.7911], ["O", 0.8141, 0.9883, 0.9091]]}, "structure_after_r2scan": {"lattice_angstrom": [[9.228, 5.328, 0.0], [-9.228, 5.328, 0.0], [0.0, 0.0, 45.445]], "sites_fractional": [["Si", 0.0013, 0.5003, 0.6026], ["Si", 0.1653, 0.8319, 0.604], ["Si", 0.0015, 0.0, 0.6042], ["Si", 0.1617, 0.33, 0.6037], ["Si", 0.3342, 0.6667, 0.6024], ["Si", 0.331, 0.1694, 0.6033], ["Si", 0.4987, 0.4978, 0.6019], ["Si", 0.664, 0.8331, 0.6024], ["Si", 0.5003, 0.0004, 0.6029], ["Si", 0.6643, 0.3324, 0.602], ["Si", 0.8312, 0.6679, 0.6031], ["Si", 0.8326, 0.1682, 0.6033], ["C", 0.1671, 0.6668, 0.5892], ["C", 0.332, 0.001, 0.5906], ["C", 0.1653, 0.1667, 0.5891], ["C", 0.3311, 0.4978, 0.5898], ["C", 0.4987, 0.8337, 0.5887], ["C", 0.4986, 0.3323, 0.5886], ["C", 0.6652, 0.6668, 0.5888], ["C", 0.8331, 0.0005, 0.5904], ["C", 0.6662, 0.1669, 0.589], ["C", 0.8331, 0.5006, 0.5899], ["C", 0.9992, 0.8325, 0.5899], ["C", 0.9985, 0.3333, 0.5891], ["Si", 0.1667, 0.6667, 0.5477], ["Si", 0.3328, 0.0002, 0.5482], ["Si", 0.1664, 0.1666, 0.5478], ["Si", 0.3325, 0.4992, 0.5479], ["Si", 0.4997, 0.8334, 0.5475], ["Si", 0.4994, 0.3327, 0.5473], ["Si", 0.6666, 0.6668, 0.5475], ["Si", 0.8335, 0.0002, 0.5482], ["Si", 0.6667, 0.1666, 0.5476], ["Si", 0.8335, 0.5002, 0.5478], ["Si", 0.9999, 0.8332, 0.5481], ["Si", 0.9997, 0.3331, 0.5477], ["C", 0.1667, 0.5, 0.5339], ["C", 0.3333, 0.8333, 0.5339], ["C", 0.1667, 1.0, 0.5339], ["C", 0.3333, 0.3333, 0.5339], ["C", 0.5, 0.6667, 0.5339], ["C", 0.5, 0.1667, 0.5339], ["C", 0.6667, 0.5, 0.5339], ["C", 0.8333, 0.8333, 0.5339], ["C", 0.6667, 1.0, 0.5339], ["C", 0.8333, 0.3333, 0.5339], ["C", 0.0, 0.6667, 0.5339], ["C", 0.0, 0.1667, 0.5339], ["Si", 0.1667, 0.5, 0.4922], ["Si", 0.3333, 0.8333, 0.4922], ["Si", 0.1667, 1.0, 0.4922], ["Si", 0.3333, 0.3333, 0.4922], ["Si", 0.5, 0.6667, 0.4922], ["Si", 0.5, 0.1667, 0.4922], ["Si", 0.6667, 0.5, 0.4922], ["Si", 0.8333, 0.8333, 0.4922], ["Si", 0.6667, 1.0, 0.4922], ["Si", 0.8333, 0.3333, 0.4922], ["Si", 0.0, 0.6667, 0.4922], ["Si", 0.0, 0.1667, 0.4922], ["C", 0.1667, 0.6667, 0.4783], ["C", 0.3333, 0.0, 0.4783], ["C", 0.1667, 0.1667, 0.4783], ["C", 0.3333, 0.5, 0.4783], ["C", 0.5, 0.8333, 0.4783], ["C", 0.5, 0.3333, 0.4783], ["C", 0.6667, 0.6667, 0.4783], ["C", 0.8333, 0.0, 0.4783], ["C", 0.6667, 0.1667, 0.4783], ["C", 0.8333, 0.5, 0.4783], ["C", 0.0, 0.8333, 0.4783], ["C", 0.0, 0.3333, 0.4783], ["Si", 0.1667, 0.6667, 0.4368], ["Si", 0.3333, 0.0, 0.4368], ["Si", 0.1667, 0.1667, 0.4368], ["Si", 0.3333, 0.5, 0.4368], ["Si", 0.5, 0.8333, 0.4368], ["Si", 0.5, 0.3333, 0.4368], ["Si", 0.6667, 0.6667, 0.4368], ["Si", 0.8333, 0.0, 0.4368], ["Si", 0.6667, 0.1667, 0.4368], ["Si", 0.8333, 0.5, 0.4368], ["Si", 0.0, 0.8333, 0.4368], ["Si", 0.0, 0.3333, 0.4368], ["C", 1.0, 0.5, 0.4231], ["C", 0.1667, 0.8333, 0.4231], ["C", 0.0, 0.0, 0.4231], ["C", 0.1667, 0.3333, 0.4231], ["C", 0.3333, 0.6667, 0.4231], ["C", 0.3333, 0.1667, 0.4231], ["C", 0.5, 0.5, 0.4231], ["C", 0.6667, 0.8333, 0.4231], ["C", 0.5, 1.0, 0.4231], ["C", 0.6667, 0.3333, 0.4231], ["C", 0.8333, 0.6667, 0.4231], ["C", 0.8333, 0.1667, 0.4231], ["Si", 1.0, 0.5, 0.3814], ["Si", 0.1667, 0.8333, 0.3814], ["Si", 0.0, 0.0, 0.3814], ["Si", 0.1667, 0.3333, 0.3814], ["Si", 0.3333, 0.6667, 0.3814], ["Si", 0.3333, 0.1667, 0.3814], ["Si", 0.5, 0.5, 0.3814], ["Si", 0.6667, 0.8333, 0.3814], ["Si", 0.5, 1.0, 0.3814], ["Si", 0.6667, 0.3333, 0.3814], ["Si", 0.8333, 0.6667, 0.3814], ["Si", 0.8333, 0.1667, 0.3814], ["C", 0.1667, 0.6667, 0.3675], ["C", 0.3333, 0.0, 0.3675], ["C", 0.1667, 0.1667, 0.3675], ["C", 0.3333, 0.5, 0.3675], ["C", 0.5, 0.8333, 0.3675], ["C", 0.5, 0.3333, 0.3675], ["C", 0.6667, 0.6667, 0.3675], ["C", 0.8333, 0.0, 0.3675], ["C", 0.6667, 0.1667, 0.3675], ["C", 0.8333, 0.5, 0.3675], ["C", 0.0, 0.8333, 0.3675], ["C", 0.0, 0.3333, 0.3675], ["H", 0.1667, 0.6667, 0.344], ["H", 0.3333, 0.0, 0.344], ["H", 0.1667, 0.1667, 0.344], ["H", 0.3333, 0.5, 0.344], ["H", 0.5, 0.8333, 0.344], ["H", 0.5, 0.3333, 0.344], ["H", 0.6667, 0.6667, 0.344], ["H", 0.8333, 0.0, 0.344], ["H", 0.6667, 0.1667, 0.344], ["H", 0.8333, 0.5, 0.344], ["H", 0.0, 0.8333, 0.344], ["H", 0.0, 0.3333, 0.344], ["Si", 0.001, 0.4997, 0.9997], ["Si", 0.1663, 0.831, 0.0004], ["Si", 0.0009, 0.0029, 0.9993], ["Si", 0.1698, 0.3342, 0.9992], ["Si", 0.3364, 0.6681, 0.0004], ["Si", 0.3336, 0.1649, 0.001], ["Si", 0.5036, 0.5016, 0.0002], ["Si", 0.6668, 0.8343, 0.0], ["Si", 0.4977, 0.996, 0.9998], ["Si", 0.6667, 0.3325, 0.0], ["Si", 0.8317, 0.6646, 0.9985], ["Si", 0.8336, 0.1686, 0.0012], ["C", 0.1674, 0.665, 0.0136], ["C", 0.3323, 0.9972, 0.0142], ["C", 0.1674, 0.1673, 0.0137], ["C", 0.3361, 0.501, 0.0136], ["C", 0.5006, 0.8327, 0.0143], ["C", 0.5018, 0.3342, 0.0136], ["C", 0.6687, 0.6676, 0.0134], ["C", 0.8337, 0.0017, 0.0141], ["C", 0.665, 0.1655, 0.0134], ["C", 0.8341, 0.4999, 0.0134], ["C", 0.9991, 0.8326, 0.0122], ["C", 0.0018, 0.3341, 0.0133], ["Si", 0.1667, 0.6661, 0.0553], ["Si", 0.3328, 0.999, 0.0554], ["Si", 0.1664, 0.1667, 0.0551], ["Si", 0.334, 0.5002, 0.0552], ["Si", 0.5, 0.8331, 0.0554], ["Si", 0.5006, 0.3338, 0.0553], ["Si", 0.6672, 0.6668, 0.0551], ["Si", 0.8333, 0.0004, 0.0554], ["Si", 0.6659, 0.1662, 0.0553], ["Si", 0.8334, 0.5001, 0.0551], ["Si", 0.9996, 0.8331, 0.0547], ["Si", 0.0005, 0.3335, 0.0552], ["C", 0.1667, 0.5, 0.0691], ["C", 0.3333, 0.8333, 0.0691], ["C", 0.1667, 1.0, 0.0691], ["C", 0.3333, 0.3333, 0.0691], ["C", 0.5, 0.6667, 0.0691], ["C", 0.5, 0.1667, 0.0691], ["C", 0.6667, 0.5, 0.0691], ["C", 0.8333, 0.8333, 0.0691], ["C", 0.6667, 1.0, 0.0691], ["C", 0.8333, 0.3333, 0.0691], ["C", 0.0, 0.6667, 0.0691], ["C", 0.0, 0.1667, 0.0691], ["Si", 0.1667, 0.5, 0.1108], ["Si", 0.3333, 0.8333, 0.1108], ["Si", 0.1667, 1.0, 0.1108], ["Si", 0.3333, 0.3333, 0.1108], ["Si", 0.5, 0.6667, 0.1108], ["Si", 0.5, 0.1667, 0.1108], ["Si", 0.6667, 0.5, 0.1108], ["Si", 0.8333, 0.8333, 0.1108], ["Si", 0.6667, 1.0, 0.1108], ["Si", 0.8333, 0.3333, 0.1108], ["Si", 0.0, 0.6667, 0.1108], ["Si", 0.0, 0.1667, 0.1108], ["C", 0.1667, 0.6667, 0.1247], ["C", 0.3333, 0.0, 0.1247], ["C", 0.1667, 0.1667, 0.1247], ["C", 0.3333, 0.5, 0.1247], ["C", 0.5, 0.8333, 0.1247], ["C", 0.5, 0.3333, 0.1247], ["C", 0.6667, 0.6667, 0.1247], ["C", 0.8333, 0.0, 0.1247], ["C", 0.6667, 0.1667, 0.1247], ["C", 0.8333, 0.5, 0.1247], ["C", 0.0, 0.8333, 0.1247], ["C", 0.0, 0.3333, 0.1247], ["Si", 0.1667, 0.6667, 0.1662], ["Si", 0.3333, 0.0, 0.1662], ["Si", 0.1667, 0.1667, 0.1662], ["Si", 0.3333, 0.5, 0.1662], ["Si", 0.5, 0.8333, 0.1662], ["Si", 0.5, 0.3333, 0.1662], ["Si", 0.6667, 0.6667, 0.1662], ["Si", 0.8333, 0.0, 0.1662], ["Si", 0.6667, 0.1667, 0.1662], ["Si", 0.8333, 0.5, 0.1662], ["Si", 0.0, 0.8333, 0.1662], ["Si", 0.0, 0.3333, 0.1662], ["C", 1.0, 0.5, 0.1799], ["C", 0.1667, 0.8333, 0.1799], ["C", 0.0, 0.0, 0.1799], ["C", 0.1667, 0.3333, 0.1799], ["C", 0.3333, 0.6667, 0.1799], ["C", 0.3333, 0.1667, 0.1799], ["C", 0.5, 0.5, 0.1799], ["C", 0.6667, 0.8333, 0.1799], ["C", 0.5, 1.0, 0.1799], ["C", 0.6667, 0.3333, 0.1799], ["C", 0.8333, 0.6667, 0.1799], ["C", 0.8333, 0.1667, 0.1799], ["Si", 1.0, 0.5, 0.2216], ["Si", 0.1667, 0.8333, 0.2216], ["Si", 0.0, 0.0, 0.2216], ["Si", 0.1667, 0.3333, 0.2216], ["Si", 0.3333, 0.6667, 0.2216], ["Si", 0.3333, 0.1667, 0.2216], ["Si", 0.5, 0.5, 0.2216], ["Si", 0.6667, 0.8333, 0.2216], ["Si", 0.5, 1.0, 0.2216], ["Si", 0.6667, 0.3333, 0.2216], ["Si", 0.8333, 0.6667, 0.2216], ["Si", 0.8333, 0.1667, 0.2216], ["C", 0.1667, 0.6667, 0.2355], ["C", 0.3333, 0.0, 0.2355], ["C", 0.1667, 0.1667, 0.2355], ["C", 0.3333, 0.5, 0.2355], ["C", 0.5, 0.8333, 0.2355], ["C", 0.5, 0.3333, 0.2355], ["C", 0.6667, 0.6667, 0.2355], ["C", 0.8333, 0.0, 0.2355], ["C", 0.6667, 0.1667, 0.2355], ["C", 0.8333, 0.5, 0.2355], ["C", 0.0, 0.8333, 0.2355], ["C", 0.0, 0.3333, 0.2355], ["H", 0.1667, 0.6667, 0.259], ["H", 0.3333, 0.0, 0.259], ["H", 0.1667, 0.1667, 0.259], ["H", 0.3333, 0.5, 0.259], ["H", 0.5, 0.8333, 0.259], ["H", 0.5, 0.3333, 0.259], ["H", 0.6667, 0.6667, 0.259], ["H", 0.8333, 0.0, 0.259], ["H", 0.6667, 0.1667, 0.259], ["H", 0.8333, 0.5, 0.259], ["H", 0.0, 0.8333, 0.259], ["H", 0.0, 0.3333, 0.259], ["O", 0.1634, 0.814, 0.6397], ["O", 0.6263, 0.9948, 0.6866], ["O", 0.7277, 0.6893, 0.8334], ["O", 0.2579, 0.1772, 0.9101], ["O", 0.8985, 0.1068, 0.7756], ["Mg", 0.3644, 0.6793, 0.8871], ["Ga", 0.4204, 0.1934, 0.9321], ["Ga", 0.3406, 0.5052, 0.9473], ["O", 0.1413, 0.6637, 0.7493], ["O", 0.5373, 0.2132, 0.6885], ["O", 0.1863, 0.3495, 0.799], ["O", 0.5781, 0.1496, 0.8591], ["Ga", 0.2993, 0.8511, 0.7508], ["Ga", 0.8682, 0.4302, 0.8821], ["O", 0.1242, 0.4807, 0.691], ["Mg", 0.2242, 0.997, 0.8167], ["O", 0.0826, 0.0627, 0.814], ["Ga", 0.4831, 0.6881, 0.7586], ["O", 0.5254, 0.3228, 0.7394], ["O", 0.0297, 0.6689, 0.6888], ["O", 0.1836, 0.3518, 0.9635], ["O", 0.2562, 0.9626, 0.8631], ["O", 0.1988, 0.0377, 0.6906], ["Ga", 0.8724, 0.6439, 0.8347], ["O", 0.3793, 0.5194, 0.7365], ["O", 0.959, 0.6381, 0.871], ["O", 0.2026, 0.2878, 0.8585], ["O", 0.332, 0.1576, 0.9661], ["O", 0.7925, 0.2446, 0.9048], ["O", 0.5372, 0.367, 0.915], ["Ga", 0.356, 0.1685, 0.7165], ["Ga", 0.6018, 0.5992, 0.8644], ["Ga", 0.1766, 0.6317, 0.6629], ["Ga", 0.1849, 0.8682, 0.6793], ["O", 0.9897, 0.3987, 0.8593], ["Ga", 0.4294, 0.296, 0.7751], ["O", 0.3159, 0.7617, 0.8518], ["O", 0.8262, 0.651, 0.9618], ["Ga", 0.6867, 0.3223, 0.7188], ["O", 0.8199, 0.3279, 0.6837], ["O", 0.049, 0.5317, 0.8012], ["Ga", 0.4975, 0.3326, 0.662], ["O", 0.8324, 0.1737, 0.9639], ["Ga", 0.8271, 0.3309, 0.943], ["Mg", 0.846, 0.519, 0.6643], ["O", 0.0465, 0.2001, 0.6904], ["Ga", 0.8659, 0.2634, 0.7591], ["O", 0.5943, 0.9067, 0.8087], ["Ga", 0.6569, 0.662, 0.6583], ["O", 0.8449, 0.0881, 0.848], ["O", 0.064, 0.7809, 0.8247], ["Ga", 0.87, 0.8413, 0.8995], ["Ga", 0.1452, 0.7539, 0.8587], ["O", 0.1419, 0.3156, 0.6396], ["Ga", 0.7706, 0.0614, 0.8087], ["O", 0.7916, 0.246, 0.7988], ["Ga", 0.0376, 0.1189, 0.8494], ["Mg", 0.1915, 0.3579, 0.7164], ["O", 0.355, 0.6473, 0.7905], ["Ga", 0.0516, 0.6987, 0.7857], ["O", 0.6654, 0.7244, 0.7613], ["O", 0.2474, 0.198, 0.7545], ["O", 0.5093, 0.4934, 0.6382], ["O", 0.4887, 0.984, 0.964], ["Ga", 0.336, 0.3431, 0.8888], ["O", 0.4657, 0.8397, 0.7451], ["O", 0.3391, 0.6714, 0.6389], ["Ga", 0.0293, 0.5404, 0.7192], ["Ga", 0.5551, 0.0013, 0.722], ["O", 0.0147, 0.0017, 0.6395], ["Ga", 0.4372, 0.9915, 0.8773], ["O", 0.6537, 0.5101, 0.6867], ["O", 0.5478, 0.9094, 0.8877], ["O", 0.5059, 0.4644, 0.797], ["O", 0.6564, 0.3285, 0.6386], ["O", 0.8294, 0.1812, 0.6397], ["Ga", 0.0952, 0.1686, 0.7811], ["O", 0.4874, 0.3972, 0.8587], ["O", 0.9899, 0.0112, 0.9638], ["Ga", 0.9074, 0.3879, 0.8244], ["O", 0.0639, 0.375, 0.7478], ["Ga", 0.7388, 0.0683, 0.8844], ["O", 0.3683, 0.0103, 0.9153], ["O", 0.5084, 0.5096, 0.9633], ["O", 0.2151, 0.7145, 0.9129], ["O", 0.3841, 0.0143, 0.7281], ["O", 0.0072, 0.5022, 0.6393], ["Ga", 0.503, 0.5183, 0.7085], ["Ga", 0.3361, 0.8486, 0.9422], ["Ga", 0.1445, 0.1473, 0.6636], ["O", 0.0218, 0.8307, 0.9177], ["O", 0.2146, 0.8857, 0.7812], ["O", 0.6721, 0.3342, 0.9632], ["O", 0.9936, 0.4959, 0.9629], ["Ga", 0.0263, 0.6708, 0.936], ["O", 0.3592, 0.3296, 0.6932], ["Ga", 0.8285, 0.0048, 0.9492], ["O", 0.3431, 0.6706, 0.9634], ["Ga", 0.1689, 0.9902, 0.8976], ["Mg", 0.3441, 0.4171, 0.8278], ["O", 0.7591, 0.4277, 0.8417], ["Ga", 0.1729, 0.4926, 0.7796], ["Ga", 0.661, 0.161, 0.6628], ["O", 0.6474, 0.8165, 0.6386], ["O", 0.4487, 0.6198, 0.8508], ["O", 0.6937, 0.1667, 0.7387], ["Ga", 0.4963, 0.8255, 0.6652], ["O", 0.1669, 0.8125, 0.9639], ["O", 0.5154, 0.0014, 0.6388], ["Ga", 0.6848, 0.6278, 0.7911], ["O", 0.3316, 0.1908, 0.6397], ["O", 0.543, 0.6861, 0.6866], ["Ga", 0.9843, 0.3046, 0.6675], ["O", 0.8569, 0.4405, 0.7394], ["Ga", 0.4433, 0.7547, 0.8248], ["Ga", 0.5567, 0.2839, 0.8387], ["O", 0.3572, 0.5097, 0.9073], ["O", 0.4186, 0.1888, 0.8092], ["O", 0.816, 0.6607, 0.6396], ["O", 0.7037, 0.6614, 0.8994], ["O", 0.01, 0.9651, 0.8729], ["O", 0.6736, 0.8449, 0.9644], ["O", 0.8538, 0.5014, 0.9193], ["Ga", 0.6762, 0.5177, 0.9366], ["O", 0.3172, 0.7989, 0.6847], ["O", 0.8511, 0.6167, 0.7915], ["O", 0.823, 0.9851, 0.9094]]}, "definitions": "The barrier for holes is the channel's valence edge less the insulator's, and that for electrons is the insulator's conduction edge less the channel's. By our own rule, the glass's valence edge passes over one filled level for every 20 anions, which in oxides usually puts it 0.2 to 0.7 eV under the highest, and with nitrogen can put it further. Its conduction edge passes over up to as many empty levels that are spread over fewer than ten atoms.", "run_times": ["r²SCAN and HSE06 on the channel's crystal (8 atoms): 8 s on 16 vCPUs (Intel Xeon).", "melt, quench and vibrations of the glass with PET-MAD, 6 runs (125 atoms): 1,055 to 1,255 s each on 4 vCPUs (Intel Xeon).", "r²SCAN relaxation of the glass in the DFT code, 6 runs (125 atoms): 165 to 654 s each on 16 vCPUs (AMD EPYC, Intel Xeon).", "levels of the glass in the DFT code, once with HSE06 and twice with dielectric-dependent PBE0, 6 runs (125 atoms): 412 to 789 s each on 16 vCPUs (AMD EPYC, Intel Xeon).", "melt and quench of the insulator on the channel with PET-MAD, 10 runs (295 atoms): 1,247 to 1,895 s each on 16 vCPUs (AMD EPYC, Intel Xeon).", "r²SCAN relaxation of the stack in the DFT code, 10 runs (391 atoms): 173 to 507 s each on 16 vCPUs (AMD EPYC, Intel Xeon)."]}